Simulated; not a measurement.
{"formula": "Na2Fe(CO3)(PO4)", "space_group": "P2_1/m", "property": "altermagnetism and spin splitting", "method": {"name": "r²SCAN+U (U = 2.5 eV on Fe)", "program": "dft", "known_error": "Its classing of a given order agreed with a second analysis for all 137 antiferromagnets in our tests, so it is as sure as the calculated order and structure."}, "notes": ["These values belong to the calculated collinear order, which may well not be the real one, and another order would have others.", "In the calculated order, spins are opposed in half of the Fe–Fe pairs at 4.70 Å and in half at 5.05 Å. The real crystal's pattern can be another.", "The remaining notes are on the crystal's structure and ground state.", "In our tests on oxides, the gap in r²SCAN with a U missed measured ones by 0.5 eV on average, and was about as often too wide as too narrow.", "r²SCAN+U can choose the wrong magnetic order, or give one to a crystal that really has none."], "values": {"is_altermagnet": false, "largest_spin_moment_within_a_sphere_μB": 4.0}, "structure": {"cell": {"a": 5.176, "b": 6.514, "c": 8.914, "beta": 91.1}, "sites": [["Na", "4f", 0.2362, 0.0049, 0.2741], ["Fe", "2e", 0.213, 0.25, 0.8585], ["C", "2e", 0.2745, 0.25, 0.5813], ["P", "2e", 0.7162, 0.25, 0.0732], ["O", "2e", 0.0466, 0.25, 0.6392], ["O", "2e", 0.3163, 0.25, 0.4445], ["O", "2e", 0.4168, 0.25, 0.0502], ["O", "2e", 0.4612, 0.25, 0.6833], ["O", "2e", 0.8412, 0.25, 0.9173], ["O", "4f", 0.2001, 0.5587, 0.8388]], "relaxed_in": "r²SCAN+U (U = 2.5 eV on Fe)", "starting_structure": "a calculated one from the Materials Project"}, "ground_state": {"method": "r²SCAN+U", "program": "dft", "energy_above_hull_meV_per_atom": 3, "magnetic_order": "antiferromagnetic"}, "notes_on_the_results": {"notes": ["It isn't an altermagnet, since a translation takes one spin's atoms to the other's, which makes the two spins' bands the same at every k-point. None of the orders that were searched is one."]}}